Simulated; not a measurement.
{"material": "amorphous SiO₂/largely crystalline HfO₂ with an oxide layer of Cs", "family": "dipole layers between amorphous silica and largely crystalline hafnia", "design": {"dopant": "Cs", "codopant": null, "share": 50}, "added_cations_1e14_per_cm2": {"Cs": 7.26}, "method": "Learned potentials made this structure. NEP89 quenched the two films, and PET-MAD relaxed them, and then, with every mass set to 25 u, melted the middle of the stack at 5000 K, held it at 3200 K for 4.5 ps, cooled it to 1400 K in 9 ps and then to 100 K, and relaxed it. r²SCAN at 500 eV (PAW, Γ point, dipole correction) then relaxed it for up to 12 steps, towards 0.12 eV/Å. Atoms tagged 0 stayed where the potentials put them, and those tagged 2 moved as one body. The undoped stacks' and crystalline oxides' values were calculated beforehand in the DFT code, with the same PAW files. A threshold shift is the vacuum step of a blank, which is the same stack with a layer of HfO₂, less this stack's.", "check_against_measurements": "This method missed its check: for six elements, differences between mean shifts were 0.32 V off, where 0.25 was allowed and predicting no change gives 0.44. That supports a large change's direction, and not its size. The other quantities are unchecked. No measured shift was compared for Cs.", "limits": "There is no silicon channel, gate metal or fixed charge, and the layer was put at the interface by hand. The potentials have no explicit long-range electrostatics. PET-MAD's energies favour large dipoles more than r²SCAN's do, so it probably exaggerates differences between layers. The slab's free faces can set its gap. The melt's height is fixed by an assumed volume for each oxide, which the added thickness mostly repeats.", "note": "This is one small glass. Its step scatters from glass to glass by 0.6 to 1.2 V, depending on the layer, so only the mean of many is a prediction. A state's shares are as the DFT code divides it among the atoms, and another division would give other shares.", "zero_of_the_shifts": "The blank only adds HfO₂ to HfO₂, which should shift nothing, yet its vacuum step lies 0.26 ± 0.05 V from that of the stack with no layer, for an unknown cause. So the zero of these shifts is unsure by about that much, and those from the blank were mostly more negative than the measured ones.", "threshold_shift_of_all_cells_V": {"mean": -2.41, "standard_error": 0.131, "cells": 118, "mean_from_the_stack_with_no_layer": -2.133}, "r2SCAN": {"vacuum_step_hafnia_less_silica_eV": 1.818, "slab_gap_eV": 2.142, "highest_filled_state_shares": {"O": 0.92, "Si": 0.0, "Hf": 0.05, "Cs": 0.02}, "lowest_empty_state_shares": {"O": 0.7, "Si": 0.26, "Hf": 0.0, "Cs": 0.05}, "threshold_shift_V": -3.343, "largest_force_left_eV_per_angstrom": 0.563, "dopants": {"Cs": {"effective_coordination_number": 3.71, "oxygen_bond_angstrom": 2.928, "share_of_its_oxygens_on_Si": 0.38, "share_of_its_oxygens_on_Hf": 0.62}}, "Si_O_Si_bridges": 47, "oxygens_on_one_Si": 2, "O_O_bonds": 0}, "structure_from_the_learned_potentials": {"cell_angstrom": [10.5, 10.5, 30.0], "elements": "O Si Si O O O Si O O O O Si O Si Si O Si Si O O O Si Si O O O O O O O O O Si O O O Si Si O O O Si O O O O Si O Si O Si O O O O Si O O Si Si O O Si Si O O Si O Si O O O Hf O O Hf O O Hf O O O Hf Hf Hf O O Hf O O Hf O O Hf O O O Hf O O O O O O Hf Hf O O O O O O O O O O O Hf Hf O O O O O O Hf Hf O O Hf O O Hf Hf Hf O O O O Hf O Hf Hf Hf O Cs Cs Cs Cs Cs O O Cs O Cs Cs", "tags": "110111100111101011111011101101111001010000000011000001100111110010010000122122112221122122111222111111122111211212221221112122122211222221111221111111111111", "positions_angstrom": [[1.507, 2.55, 9.405], [1.723, 7.983, 9.132], [0.545, 3.571, 8.612], [0.549, 2.368, 11.889], [0.058, 4.676, 9.725], [8.403, 3.017, 11.772], [4.725, 2.627, 11.386], [4.433, 6.752, 5.025], [5.133, 9.379, 5.521], [8.583, 9.506, 10.353], [4.84, 5.47, 9.266], [10.109, 6.151, 10.227], [9.136, 0.48, 12.446], [8.955, 9.348, 6.662], [5.305, 10.418, 13.017], [5.259, 4.156, 5.081], [8.817, 6.509, 12.845], [8.274, 9.646, 11.965], [9.008, 6.198, 14.343], [5.07, 2.206, 9.831], [7.598, 5.591, 12.09], [8.358, 6.497, 7.915], [3.453, 9.98, 10.901], [5.768, 3.763, 11.905], [3.162, 3.148, 11.438], [4.256, 7.725, 7.462], [8.699, 6.491, 9.49], [10.07, 6.132, 11.833], [6.817, 6.023, 7.839], [4.927, 1.406, 12.406], [8.519, 8.159, 12.565], [6.716, 9.994, 12.239], [5.634, 0.815, 9.161], [9.848, 2.943, 7.638], [9.446, 10.3, 7.876], [4.084, 9.468, 12.31], [4.066, 5.213, 5.459], [1.887, 2.227, 10.949], [5.896, 3.523, 7.491], [5.955, 1.586, 5.566], [10.474, 4.151, 5.348], [6.244, 3.152, 5.945], [1.408, 8.662, 7.699], [2.59, 8.597, 5.458], [10.284, 9.016, 5.736], [8.441, 7.936, 7.235], [7.278, 4.157, 11.395], [9.62, 1.38, 10.025], [6.064, 0.06, 6.179], [7.864, 3.404, 5.759], [1.165, 8.214, 6.165], [2.559, 4.74, 5.011], [1.379, 4.453, 7.515], [7.243, 0.87, 9.258], [2.439, 0.715, 11.052], [1.242, 4.994, 5.963], [0.971, 6.608, 5.994], [2.527, 6.577, 9.05], [9.527, 1.842, 11.585], [8.739, 0.242, 9.285], [4.784, 10.223, 10.006], [7.113, 4.253, 9.77], [9.262, 3.897, 6.423], [3.867, 6.323, 8.252], [2.596, 8.85, 10.158], [5.434, 0.229, 7.679], [4.122, 8.143, 5.864], [0.398, 7.514, 9.868], [6.134, 4.733, 8.553], [9.126, 5.378, 7.065], [7.634, 10.082, 6.022], [3.843, 5.244, 7.058], [3.73, 2.376, 19.735], [5.576, 7.672, 23.172], [5.574, 10.395, 22.978], [0.393, 1.991, 19.258], [9.075, 7.671, 23.17], [7.327, 5.185, 24.933], [3.865, 7.761, 19.51], [3.96, 3.871, 21.067], [9.078, 10.395, 22.979], [0.325, 2.745, 24.983], [9.075, 3.892, 24.56], [8.917, 5.078, 20.726], [7.552, 2.225, 19.355], [3.824, 5.186, 24.933], [9.073, 2.421, 23.17], [3.71, 5.423, 17.56], [3.824, 7.994, 24.985], [7.325, 2.744, 24.989], [9.169, 10.171, 20.936], [0.354, 1.064, 21.316], [2.478, 5.991, 19.041], [9.077, 9.142, 24.562], [0.326, 7.994, 24.985], [0.326, 10.436, 24.936], [4.063, 7.37, 17.378], [2.155, 5.085, 20.823], [5.537, 6.232, 19.199], [0.25, 9.027, 20.79], [7.348, 1.034, 21.348], [7.514, 9.024, 20.725], [7.046, 3.865, 20.477], [0.324, 5.186, 24.933], [2.076, 3.892, 24.56], [7.186, 7.642, 19.272], [3.788, 6.422, 21.283], [7.555, 2.578, 17.51], [7.325, 10.434, 24.936], [5.565, 1.322, 19.397], [3.024, 4.981, 15.844], [9.077, 5.145, 22.976], [1.782, 3.429, 19.808], [2.076, 10.394, 22.978], [5.576, 5.146, 22.977], [5.576, 2.421, 23.173], [0.495, 1.856, 17.381], [5.576, 3.892, 24.56], [7.325, 6.557, 23.46], [9.088, 0.767, 19.246], [7.248, 6.303, 21.377], [0.309, 5.829, 21.235], [2.076, 2.42, 23.171], [9.43, 3.382, 19.747], [3.825, 2.745, 24.986], [3.825, 1.305, 23.461], [5.569, 5.109, 20.873], [7.326, 7.994, 24.987], [2.074, 5.146, 22.977], [2.076, 9.142, 24.561], [2.27, 0.963, 19.352], [3.867, 9.1, 21.148], [0.324, 6.556, 23.459], [5.576, 9.142, 24.562], [0.324, 1.306, 23.46], [2.075, 7.672, 23.169], [3.825, 10.436, 24.937], [3.905, 1.104, 21.38], [2.308, 8.862, 19.145], [2.047, 10.03, 20.804], [8.699, 6.231, 19.203], [7.324, 1.306, 23.462], [3.825, 6.557, 23.459], [5.605, 10.297, 20.806], [5.478, 8.958, 19.225], [3.141, 10.302, 16.822], [5.506, 2.755, 15.695], [0.185, 7.694, 17.887], [6.389, 7.629, 15.537], [8.811, 0.32, 16.322], [7.867, 8.382, 17.682], [4.367, 3.634, 18.277], [2.565, 6.281, 13.577], [5.367, 10.331, 14.556], [6.053, 7.64, 10.586], [10.203, 4.285, 16.368]]}, "structure_after_r2SCAN": {"cell_angstrom": [10.5, 10.5, 30.0], "elements": "O Si Si O O O Si O O O O Si O Si Si O Si Si O O O Si Si O O O O O O O O O Si O O O Si Si O O O Si O O O O Si O Si O Si O O O O Si O O Si Si O O Si Si O O Si O Si O O O Hf O O Hf O O Hf O O O Hf Hf Hf O O Hf O O Hf O O Hf O O O Hf O O O O O O Hf Hf O O O O O O O O O O O Hf Hf O O O O O O Hf Hf O O Hf O O Hf Hf Hf O O O O Hf O Hf Hf Hf O Cs Cs Cs Cs Cs O O Cs O Cs Cs", "tags": "110111100111101011111011101101111001010000000011000001100111110010010000122122112221122122111222111111122111211212221221112122122211222221111221111111111111", "positions_angstrom": [[1.484, 2.546, 9.412], [1.689, 7.922, 9.12], [0.545, 3.571, 8.612], [0.515, 2.165, 11.898], [0.04, 4.654, 9.721], [8.371, 2.867, 11.719], [4.69, 2.5, 11.404], [4.433, 6.752, 5.025], [5.133, 9.379, 5.521], [8.526, 9.347, 10.28], [4.867, 5.523, 9.278], [10.06, 6.117, 10.242], [8.982, 0.306, 12.372], [8.955, 9.348, 6.662], [5.248, 10.3, 13.011], [5.259, 4.156, 5.081], [8.75, 6.405, 12.839], [8.11, 9.452, 11.871], [8.928, 6.098, 14.337], [5.012, 2.039, 9.856], [7.592, 5.422, 12.074], [8.358, 6.497, 7.915], [3.44, 9.878, 10.857], [5.737, 3.671, 11.826], [3.129, 3.025, 11.471], [4.256, 7.725, 7.462], [8.671, 6.439, 9.485], [10.024, 6.093, 11.839], [6.817, 6.023, 7.839], [4.939, 1.317, 12.448], [8.364, 7.996, 12.515], [6.547, 9.775, 12.111], [5.622, 0.662, 9.213], [9.848, 2.943, 7.638], [9.446, 10.3, 7.876], [3.942, 9.46, 12.332], [4.066, 5.213, 5.459], [1.853, 2.125, 10.943], [5.896, 3.523, 7.491], [5.955, 1.586, 5.566], [10.474, 4.151, 5.348], [6.244, 3.152, 5.945], [1.408, 8.662, 7.699], [2.59, 8.597, 5.458], [10.284, 9.016, 5.736], [8.441, 7.936, 7.235], [7.271, 4.022, 11.342], [9.618, 1.246, 10.014], [6.064, 0.06, 6.179], [7.864, 3.404, 5.759], [1.165, 8.214, 6.165], [2.559, 4.74, 5.011], [1.379, 4.453, 7.515], [7.225, 0.774, 9.287], [2.451, 0.637, 10.878], [1.242, 4.994, 5.963], [0.971, 6.608, 5.994], [2.48, 6.517, 8.973], [9.475, 1.663, 11.578], [8.71, 0.128, 9.298], [4.791, 10.011, 9.98], [7.108, 4.142, 9.721], [9.262, 3.897, 6.423], [3.867, 6.323, 8.252], [2.564, 8.734, 10.173], [5.434, 0.229, 7.679], [4.122, 8.143, 5.864], [0.356, 7.454, 9.824], [6.134, 4.733, 8.553], [9.126, 5.378, 7.065], [7.634, 10.082, 6.022], [3.843, 5.244, 7.058], [3.39, 2.189, 20.204], [5.28, 7.479, 23.63], [5.278, 10.202, 23.436], [0.069, 1.852, 19.672], [8.779, 7.478, 23.628], [7.031, 4.992, 25.391], [3.528, 7.598, 19.999], [3.674, 3.682, 21.512], [8.782, 10.202, 23.437], [0.029, 2.551, 25.441], [8.779, 3.699, 25.018], [8.607, 4.869, 21.218], [7.211, 2.004, 19.865], [3.528, 4.993, 25.391], [8.777, 2.228, 23.628], [3.693, 5.278, 18.071], [3.528, 7.801, 25.443], [7.029, 2.551, 25.447], [8.892, 10.005, 21.406], [0.069, 0.89, 21.742], [2.277, 5.758, 19.464], [8.781, 8.948, 25.02], [0.03, 7.8, 25.443], [0.03, 10.243, 25.394], [3.679, 7.297, 17.801], [1.868, 4.898, 21.285], [5.224, 5.975, 19.547], [-0.034, 8.849, 21.26], [7.052, 0.832, 21.779], [7.282, 8.829, 21.122], [6.715, 3.662, 20.945], [0.028, 4.993, 25.391], [1.78, 3.698, 25.018], [6.884, 7.426, 19.74], [3.516, 6.233, 21.722], [7.142, 2.323, 17.992], [7.029, 10.241, 25.394], [5.24, 1.097, 19.883], [3.485, 4.891, 16.168], [8.781, 4.952, 23.434], [1.454, 3.246, 20.311], [1.78, 10.201, 23.436], [5.28, 4.953, 23.435], [5.28, 2.228, 23.631], [0.101, 1.882, 17.78], [5.28, 3.699, 25.018], [7.029, 6.364, 23.918], [8.802, 0.593, 19.686], [6.928, 6.13, 21.798], [0.006, 5.632, 21.633], [1.78, 2.227, 23.629], [9.087, 3.201, 20.189], [3.529, 2.552, 25.444], [3.529, 1.112, 23.919], [5.263, 4.925, 21.358], [7.03, 7.8, 25.445], [1.778, 4.952, 23.435], [1.78, 8.948, 25.019], [1.927, 0.797, 19.75], [3.55, 8.908, 21.617], [0.028, 6.363, 23.917], [5.28, 8.949, 25.02], [0.028, 1.112, 23.918], [1.779, 7.479, 23.627], [3.529, 10.242, 25.395], [3.559, 0.894, 21.816], [2.013, 8.726, 19.609], [1.738, 9.901, 21.281], [8.334, 5.938, 19.632], [7.028, 1.113, 23.92], [3.529, 6.364, 23.917], [5.295, 10.091, 21.28], [5.194, 8.719, 19.72], [2.809, 10.144, 17.325], [5.088, 2.43, 16.127], [-0.109, 7.452, 18.622], [5.945, 7.604, 16.055], [8.509, 0.107, 16.826], [7.549, 8.09, 18.098], [4.027, 3.361, 18.703], [1.455, 6.432, 15.295], [5.359, 10.11, 14.539], [4.843, 6.613, 12.645], [9.013, 4.224, 17.149]]}, "run_times": ["melt and quench of 2 cells with the learned potential PET-MAD, 64 runs (156 atoms): 2,062 to 5,764 s each on 4 vCPUs (AMD EPYC, Intel Xeon).", "r²SCAN relaxation, 125 runs (156 atoms): 145 to 1,074 s each on 16 vCPUs (AMD EPYC, Intel Xeon).", "HSE06 single point, 4 runs (156 atoms): 440 to 993 s each on 16 vCPUs (AMD EPYC, Intel Xeon)."]}